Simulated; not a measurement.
{"formula": "C8H14N4O4S2Zn", "space_group": "C2/c", "property": "electric field gradients and quadrupole couplings", "method": {"name": "r²SCAN+rVV10", "program": "dft", "known_error": "In our tests on 74 crystals, 83 quadrupole couplings of various elements lay typically 10% from the measured ones, and within 25% four times in five, though small ones can be far off."}, "notes": ["The gradients are for atoms at rest. Vzz is the tensor's principal value of largest size. A coupling is the size of eQVzz/h, for the isotope's tabulated quadrupole moment Q (Stone, IAEA, INDC(NDS)-0833, 2021). A site's number counts its element's sites in the structure's order.", "Our tests had no ²H, and no ¹⁴N in a molecule. Where water or a CH₃, NH₃ or NH₄ group turns, a measured coupling is an average, and can be far smaller.", "The remaining notes are on the crystal's structure and ground state.", "The gap in r²SCAN+rVV10 is typically 20 to 30% too narrow, by our tests."], "values": {"sites": {"Zn": {"Vzz_1e21_V_per_m2": 3.09, "asymmetry": 0.49, "isotope": "67Zn", "quadrupole_coupling_size_MHz": 9.1, "highest_NQR_line_MHz": 2.62}, "C1": {"Vzz_1e21_V_per_m2": 2.84, "asymmetry": 0.13}, "C2": {"Vzz_1e21_V_per_m2": 3.26, "asymmetry": 0.03}, "C3": {"Vzz_1e21_V_per_m2": 3.61, "asymmetry": 0.44}, "C4": {"Vzz_1e21_V_per_m2": 3.26, "asymmetry": 0.48}, "O1": {"Vzz_1e21_V_per_m2": 10.6, "asymmetry": 0.66, "isotope": "17O", "quadrupole_coupling_size_MHz": 6.57, "highest_NQR_line_MHz": 1.84}, "O2": {"Vzz_1e21_V_per_m2": -13.6, "asymmetry": 0.27, "isotope": "17O", "quadrupole_coupling_size_MHz": 8.42, "highest_NQR_line_MHz": 2.49}, "N1": {"Vzz_1e21_V_per_m2": -7.36, "asymmetry": 0.44, "Vzz_axis": "at 88° to the line to its nearest atom, an H", "isotope": "14N", "quadrupole_coupling_size_MHz": 3.64, "highest_NQR_line_MHz": 3.13}, "N2": {"Vzz_1e21_V_per_m2": -6.41, "asymmetry": 0.49, "Vzz_axis": "at 81° to the line to its nearest atom, an H", "isotope": "14N", "quadrupole_coupling_size_MHz": 3.17, "highest_NQR_line_MHz": 2.76}, "H1": {"Vzz_1e21_V_per_m2": 2.98, "asymmetry": 0.2, "isotope": "2H", "quadrupole_coupling_size_MHz": 0.206, "highest_NQR_line_MHz": 0.165}, "H2": {"Vzz_1e21_V_per_m2": 2.83, "asymmetry": 0.09, "isotope": "2H", "quadrupole_coupling_size_MHz": 0.196, "highest_NQR_line_MHz": 0.151}, "H3": {"Vzz_1e21_V_per_m2": 3.43, "asymmetry": 0.17, "isotope": "2H", "quadrupole_coupling_size_MHz": 0.237, "highest_NQR_line_MHz": 0.188}, "H4": {"Vzz_1e21_V_per_m2": 2.72, "asymmetry": 0.07, "isotope": "2H", "quadrupole_coupling_size_MHz": 0.188, "highest_NQR_line_MHz": 0.144}, "H5": {"Vzz_1e21_V_per_m2": 2.7, "asymmetry": 0.19, "isotope": "2H", "quadrupole_coupling_size_MHz": 0.187, "highest_NQR_line_MHz": 0.149}, "H6": {"Vzz_1e21_V_per_m2": 2.69, "asymmetry": 0.07, "isotope": "2H", "quadrupole_coupling_size_MHz": 0.186, "highest_NQR_line_MHz": 0.143}, "H7": {"Vzz_1e21_V_per_m2": 2.86, "asymmetry": 0.04, "isotope": "2H", "quadrupole_coupling_size_MHz": 0.198, "highest_NQR_line_MHz": 0.151}, "S": {"Vzz_1e21_V_per_m2": 21.4, "asymmetry": 0.43, "isotope": "33S", "quadrupole_coupling_size_MHz": 35.9, "highest_NQR_line_MHz": 18.5}}}, "structure": {"cell": {"a": 14.661, "b": 8.935, "c": 11.747, "beta": 113.98}, "sites": [["Zn", "4e", 0, 0.0358, 0.25], ["C", "8f", 0.0315, 0.2736, 0.4659], ["C", "8f", 0.1087, 0.3913, 0.6716], ["C", "8f", 0.1843, 0.0719, 0.9115], ["C", "8f", 0.2396, 0.32, 0.01], ["O", "8f", 0.0957, 0.1212, 0.8473], ["O", "8f", 0.209, 0.0611, 0.4105], ["N", "8f", 0.0334, 0.3002, 0.578], ["N", "8f", 0.1004, 0.3331, 0.4333], ["H", "8f", 0.016, 0.2414, 0.8981], ["H", "8f", 0.0849, 0.4113, 0.7467], ["H", "8f", 0.1011, 0.2972, 0.3517], ["H", "8f", 0.1165, 0.4988, 0.6322], ["H", "8f", 0.1677, 0.3717, 0.4983], ["H", "8f", 0.1815, 0.3358, 0.7099], ["H", "8f", 0.1639, 0.3623, 0.9663], ["S", "8f", 0.0684, 0.1712, 0.1376]], "relaxed_in": "r²SCAN+rVV10", "starting_structure": "a measured one from the Crystallography Open Database"}, "ground_state": {"method": "r²SCAN+rVV10", "program": "dft", "energy_above_hull_meV_per_atom": 155, "magnetic_order": "none"}, "notes_on_the_results": {"notes": ["By Löwdin's projections, N1's p orbital along the axis of Vzz holds 1.58 electrons, and the two across it 1.23 each on average; N2's p orbital along the axis of Vzz holds 1.62 electrons, and the two across it 1.29 each on average. These counts move charge from anions to cations, so they compare only between sites with like neighbours, and to about 0.03 electron. In our tests such counts followed large changes of a gradient, but not always those of about 10%.", "The remaining notes are on the crystal's structure and ground state.", "Its volume ends 7% smaller than in the measured structure from which it began. The calculation leaves out thermal and zero-point expansion."]}, "run_times": {"this_property": ["r²SCAN+rVV10 single point with electric field gradients (66 atoms, 60 k-points): 26 s on 16 vCPUs (AMD EPYC).", "r²SCAN+rVV10 single point (66 atoms, 60 k-points): 42 s on 16 vCPUs (AMD EPYC).", "Together these used 18 vCPU-minutes."]}}